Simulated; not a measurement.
{"formula": "Er3Al5O12", "space_group": "Ia-3d", "property": "relaxed structure and ground state", "method": {"name": "r²SCAN", "program": "our DFT code", "in_general": "The crystal is relaxed with density functional theory in our DFT code, a plane-wave PAW code, using r²SCAN, a meta-GGA functional, with spin. DFT starts from a learned potential's guess (PET-MAD or PET-OMat) where that lies near the starting structure, and from the starting structure too where the guess goes far. A few collinear magnetic orders are tried wherever a moment survives, and the relaxation keeps the starting symmetry unless such an order lowers it. All this is at 0 K, for perfectly ordered crystals, without zero-point energy, spin–orbit coupling, a Hubbard U or long-range dispersion forces.", "caveats": ["Holding 4f in the core leaves false steps in formation energy. Beyond La's own error against measurement, our sesquioxides in plain r²SCAN are bound too weakly by 0.4 eV for each Pr, 0.25 for Nd and 0.1 for Sm, and too strongly by up to 0.1 for Tb to Er and 0.2 for Tm.", "The steps are smaller in alloys. The energy above competing phases mostly cancels these steps. A frozen 4f shell overstates the lanthanides' contraction. In our r²SCAN tests against measured cells, insulators' volumes were typically 2% too large with Pr or Nd and 1 to 2% too small with Dy to Tm, against 0.5% too large with Y, La or Lu.", "Our PAW files hold the 4f electrons of Er in the core, as those of a trivalent ion, so its 4f moments and levels are left out unless a method treats that shell by name."]}, "notes": ["Er is calculated as trivalent, with its 4f electrons held in the core, so their moment and levels are left out. Its PAW file is pslibrary's, regenerated by Quantum ESPRESSO 7.5's atomic code with an added f projector that was set by agreement with VASP.", "Holding 4f in the core leaves false steps in formation energy. Beyond La's own error against measurement, our sesquioxides in plain r²SCAN are bound too weakly by 0.4 eV for each Pr, 0.25 for Nd and 0.1 for Sm, and too strongly by up to 0.1 for Tb to Er and 0.2 for Tm. Gd's and Lu's, with 4f in the valence, are 0.15 and 0.2 too weak on that scale. The steps are smaller in alloys. The energy above competing phases mostly cancels these steps. A frozen 4f shell overstates the lanthanides' contraction. In our r²SCAN tests against measured cells, insulators' volumes were typically 2% too large with Pr or Nd and 1 to 2% too small with Dy to Tm, against 0.5% too large with Y, La or Lu."], "structure": {"cell": {"a": 11.932}, "sites": [["Er", "24c", 0.125, 0, 0.25], ["Al", "16a", 0, 0, 0], ["Al", "24d", 0.375, 0, 0.25], ["O", "96h", 0.0301, 0.0517, 0.6493]], "relaxed_in": "r²SCAN", "starting_structure": "a measured one from the Crystallography Open Database", "before_relaxation": {"space_group": "Ia-3d", "cell": {"a": 11.983}, "sites": [["Er", "24c", 0.125, 0, 0.25], ["Al", "16a", 0, 0, 0], ["Al", "24d", 0.375, 0, 0.25], ["O", "96h", 0.0303, 0.051, 0.649]]}}, "values": {"volume_Å3_per_atom": 10.62, "density_g_per_cm3": 6.48, "band_gap_eV": 5.33, "least_direct_gap_eV": 5.33, "magnetic_order_without_4f_moments": "none"}, "measured": ["Measured at 295 K: a = 11.983 Å (Dobrzycki et al., Inorganic Chemistry, 2004; COD 4312132). The relaxed volume is 1.3% smaller. In the measured cell, the relaxed fractional coordinates put every atom within 0.01 Å of its measured place."], "notes_on_the_results": {"notes": ["Relaxed Er₃Al₅O₁₂: space group Ia-3d, 80 atoms in the primitive cell, 10.62 Å³ per atom, 6.48 g/cm³", "Neighbours: Er has 8 O (4 at 2.29 and 4 at 2.41 Å). Al1 has 6 O at 1.92 Å [AlO₆ octahedron, angles 86 to 94°]. Al2 has 4 O at 1.76 Å [AlO₄ tetrahedron, angles 100 to 114°]. O has 2 Al at 1.76 and 1.92 Å (130° apart) and 2 Er at 2.29 and 2.41 Å. The shortest Er–Al distance is 2.98 Å, Al–Al 3.34 Å and Er–Er 3.65 Å.", "Formation energy: −3.614 eV per atom, from hcp Er (space group P6_3/mmc; taken without spin, though weak 5d moments would lower it by about 20 meV per atom), fcc Al (space group Fm-3m) and O₂ molecules.", "Magnetism: no moments survive from a start with parallel spins. Er's 4f moment is left out, since its 4f electrons are held in the core.", "Band gap (r²SCAN): 5.33 eV, direct, at Γ."]}, "run_times": {"this_calculation": ["The learned potential PET-OMat, first guess at the structure, which DFT may not use (80 atoms): 11 s on 4 vCPUs (Intel Xeon).", "Our DFT code, r²SCAN single point, 2 runs (80 atoms): 38 s (3×3×3 k-mesh, spin-polarised) and 57 s (4×4×4 k-mesh) on 4 vCPUs.", "Our DFT code, r²SCAN relaxation (80 atoms, 3×3×3 k-mesh, 5 steps): 4 s on one H100 GPU.", "Our DFT code, r²SCAN single point with band energies, 3 runs (80 atoms, 3×3×3 k-mesh): from 10 s (bands at 2 k-points) to 16 s (bands at 8 k-points) on 16 vCPUs, summing to 40 s.", "Together these used 18 vCPU-minutes and 4 s of an H100."]}}